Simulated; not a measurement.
{"formula": "BaSnTeO6", "space_group": "P312", "property": "relaxed structure and formation energy", "method": {"name": "r²SCAN", "program": "our DFT code", "known_error": "On oxides and halides in our tests, it missed measured formation enthalpies by 0.07 eV per atom and volumes by 1% on average. Its competing phases and elements may have used any of our builds. Put on one zero, their energies agreed within 0.13 meV per atom in nine of ten, but about one magnetic run in fifty ended in another state."}, "notes": ["A learned potential took the relaxation's first steps, and DFT finished it. No distortion of lower symmetry was looked for, except any that an order of spins or orbitals brings, so the crystal may be unstable against one.", "The values with spin–orbit coupling rest on a further run, with no atom moved. All the others leave it out. In our tests on six compounds, our DFT code and VASP differed by 0.01 eV per atom on average in the coupling's effect on the formation energy.", "The hull is built from a list of measured and predicted phases of these elements, in the same method. Most of those were relaxed by a learned potential and then loosely by DFT, which in a few left the potential's cell as it was.", "The formation energy is relative to bcc Ba, grey Sn, trigonal Te and O₂ molecules.", "Our list of phases has no other structure of this formula, so none was compared.", "The gap in r²SCAN is typically 20 to 30% too narrow, by our tests."], "structure": {"cell": {"a": 5.352, "c": 5.778}, "sites": [["Ba", "1a", 0, 0, 0], ["Sn", "1d", "1/3", "2/3", 0.5], ["Te", "1f", "2/3", "1/3", 0.5], ["O", "6l", 0.3922, 0.0184, 0.6927]], "relaxed_in": "r²SCAN", "before_relaxation": {"source": "a calculated one, made by putting other elements into a structure from the Materials Project or the Crystallography Open Database and relaxing it with the learned potential PET-OMat", "space_group": "P312", "cell": {"a": 5.427, "c": 5.833}, "sites": [["Ba", "1a", 0, 0, 0], ["Sn", "1d", "1/3", "2/3", 0.5], ["Te", "1f", "2/3", "1/3", 0.5], ["O", "6l", 0.3934, 0.0185, 0.6944]]}}, "values": {"formation_energy_eV_per_atom": -1.955, "energy_above_hull_meV_per_atom": 0, "cohesive_energy_eV_per_atom": 4.69, "band_gap_eV": 3.52, "gap_is_direct": false, "least_direct_gap_eV": 3.59, "density_g_per_cm3": 5.56, "volume_Å3_per_atom": 15.92, "magnetic_order": "none", "formation_energy_with_spin_orbit_eV_per_atom": -1.944, "band_gap_with_spin_orbit_eV": 3.51, "least_direct_gap_with_spin_orbit_eV": 3.58, "dimensions_of_bonding": 3, "is_polar": false, "nearest_neighbours_Å": {"Te–O": 1.94, "Sn–O": 2.07, "Ba–O": 2.71}, "neighbours": {"Ba": "6 O at 2.71 Å [BaO₆ octahedron, angles 82 to 101°]", "Sn": "6 O at 2.07 Å [SnO₆ octahedron, angles 76 to 98°]", "Te": "6 O at 1.94 Å [TeO₆ octahedron, angles 82 to 98°]", "O": "1 Te at 1.94 Å, 1 Sn at 2.07 Å (Te–O–Sn 101°) and 1 Ba at 2.71 Å"}, "lowest_mixture_of_other_formulas": [{"formula": "BaTeO4", "space_group": "Pbcn", "share_of_atoms": 0.667, "formation_energy_eV_per_atom": -1.948, "structure_is_from": "the Materials Project"}, {"formula": "SnO2", "space_group": "P4_2/mnm", "share_of_atoms": 0.333, "formation_energy_eV_per_atom": -1.869, "structure_is_from": "the Materials Project"}], "energy_above_that_mixture_meV_per_atom": -33}, "notes_on_the_results": {"notes": ["Through its 6 O, Ba shares corners with 6 Sn and 6 Te. Through its 6 O, Sn shares edges with 3 Te, and corners with 6 Ba. Through its 6 O, Te shares edges with 3 Sn, and corners with 6 Ba.", "The relaxed crystal is itself among the listed phases, one from OQMD.", "No moments survive from a start with parallel spins.", "The band gap is indirect, from a point near k = (0.13, 0.13, 0.08) to Γ. The least direct gap lies at Γ. Here k is in the reciprocal axes of the conventional cell."]}, "run_times": {"relaxation_and_ground_state": ["Our DFT code, r²SCAN single point, 3 runs (9 atoms): from 8 s (4×4×4 k-mesh) to 13 s (7×7×7 k-mesh) on 4 vCPUs (AMD EPYC), summing to 33 s.", "Our DFT code, r²SCAN relaxation (9 atoms, 81 k-points, 6 steps): 12 s on 4 vCPUs (AMD EPYC).", "Our DFT code, r²SCAN single point with band energies, 2 runs (9 atoms, 81 k-points): 12 s (bands at 27 k-points) and 15 s (bands at 67 k-points) on 4 vCPUs (AMD EPYC).", "Our DFT code, r²SCAN+SOC single point with band energies (9 atoms, 4×4×4 k-mesh, bands at 11 k-points): 23 s on 4 vCPUs (AMD EPYC).", "Together these used 6.3 vCPU-minutes."]}}